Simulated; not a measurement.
{"formula": "Mg2Pd9Ag", "space_group": "P4/mmm", "property": "electric field gradients and quadrupole couplings", "method": {"name": "r²SCAN", "program": "our DFT code", "known_error": "In our tests on 74 crystals, 83 quadrupole couplings of various elements lay typically 10% from the measured ones, and within 25% four times in five, though small ones can be far off."}, "notes": ["The gradients are for atoms at rest. Vzz is the tensor's principal value of largest size. A coupling is the size of eQVzz/h, for the isotope's tabulated quadrupole moment Q (Stone, IAEA, INDC(NDS)-0833, 2021). A site's number counts its element's sites in the structure's order.", "At Pd1, Pd2, Pd3 and Pd4, a coarser mesh of k-points may change the gradient by up to a quarter, or by 0.04 × 10²¹ V/m² where it is small."], "caution": "Some of these results are doubtful; see the notes after them.", "structure": {"cell": {"a": 3.939, "c": 11.797}, "sites": [["Mg", "2g", 0, 0, 0.3343], ["Pd", "1c", 0.5, 0.5, 0], ["Pd", "2e", 0, 0.5, 0.5], ["Pd", "2h", 0.5, 0.5, 0.3346], ["Pd", "4i", 0, 0.5, 0.1693], ["Ag", "1a", 0, 0, 0]], "relaxed_in": "r²SCAN", "starting_structure": "a calculated one from the Alexandria database"}, "values": {"sites": {"Mg": {"Vzz_1e21_V_per_m2": -0.04, "asymmetry": 0.0, "Vzz_axis": "along c", "isotope": "25Mg", "quadrupole_coupling_size_MHz": 0.214, "highest_NQR_line_MHz": 0.064}, "Pd1": {"Vzz_1e21_V_per_m2": 2.05, "asymmetry": 0.0, "isotope": "105Pd", "quadrupole_coupling_size_MHz": 32.7, "highest_NQR_line_MHz": 9.81}, "Pd2": {"Vzz_1e21_V_per_m2": -4.24, "asymmetry": 0.01, "isotope": "105Pd", "quadrupole_coupling_size_MHz": 67.7, "highest_NQR_line_MHz": 20.3}, "Pd3": {"Vzz_1e21_V_per_m2": -3.53, "asymmetry": 0.0, "isotope": "105Pd", "quadrupole_coupling_size_MHz": 56.3, "highest_NQR_line_MHz": 16.9}, "Pd4": {"Vzz_1e21_V_per_m2": -0.9, "asymmetry": 0.66, "isotope": "105Pd", "quadrupole_coupling_size_MHz": 14.3, "highest_NQR_line_MHz": 4.0}, "Ag": {"Vzz_1e21_V_per_m2": null}}}, "ground_state": {"method": "r²SCAN", "program": "our DFT code", "energy_above_hull_meV_per_atom": 13, "magnetic_order": "none"}, "notes_on_the_results": {"notes": ["In 10²¹ V/m², Vzz comes out as +0.3 (asymmetry 0.00) at Ag. That isn't given as a value, since it changes much with the k-points.", "The gradient at Pd1, Pd2, Pd3 and Pd4 is what is left of large parts that cancel. In our repeats of gradients over 0.3 × 10²¹ V/m² that passed our other checks, our DFT code's and VASP's sizes differed by over a quarter at 3 of 36 sites of Pd and 12 of 55 of Pt."]}, "run_times": {"this_property": ["Our DFT code, r²SCAN single point with electric field gradients (12 atoms, 1,014 k-points): 14 s on 16 vCPUs (AMD EPYC).", "Our DFT code, r²SCAN single point with electric field gradients (12 atoms, 486 k-points): 25 s on 4 vCPUs (AMD EPYC).", "Together these used 5.4 vCPU-minutes."]}}